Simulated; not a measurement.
{"formula": "Sc3HfSb4", "space_group": "Cmmm", "property": "Mössbauer parameters", "of": {"nucleus": "121Sb"}, "method": {"name": "r²SCAN+rVV10", "program": "dft", "known_error": "In our tests its isomer shifts missed 16 measured ones by 0.5 mm/s on average, and its quadrupole couplings missed 83 measured ones of various elements, three of them Sb's, by 10% in the median."}, "notes": ["The parameters are for atoms at rest. Velocities are for the γ ray of 37.13 keV. The coupling is eQVzz, for the ground level's tabulated quadrupole moment Q of −543 mb (Stone, IAEA, INDC(NDS)-0833, 2021). A site's number counts its element's sites in the structure's order.", "The isomer shift is against InSb, from the density at the nucleus by a straight line that is fitted to the measured shifts of 16 sites. In our tests that line put InSb itself at +0.47 mm/s, and not at zero. How well it ranks similar crystals hasn't been tested.", "Spin–orbit coupling is left out, which can move the gradients at and beside Hf and Sb. In our tests it moved some heavy elements' by next to nothing, and Bi's in Bi₂Se₃ by over half."], "structure": {"cell": {"a": 8.258, "b": 11.655, "c": 4.117}, "sites": [["Sc", "2a", 0, 0, 0], ["Sc", "4f", 0.25, 0.25, 0.5], ["Hf", "2b", 0.5, 0, 0], ["Sb", "4h", 0.2516, 0, 0.5], ["Sb", "4i", 0, 0.2509, 0]], "relaxed_in": "r²SCAN+rVV10", "starting_structure": "a calculated one from the Alexandria database"}, "values": {"sites": {"Sb1": {"isomer_shift_mm_per_s": 1.54, "quadrupole_coupling_mm_per_s": 0.38, "Vzz_1e21_V_per_m2": -0.87, "asymmetry": 0.55, "Vzz_axis": "along b (towards a neighbouring Sc)"}, "Sb2": {"isomer_shift_mm_per_s": 1.48, "quadrupole_coupling_mm_per_s": -0.3, "Vzz_1e21_V_per_m2": 0.68, "asymmetry": 0.14, "Vzz_axis": "along b (along its bonds to Hf and Sc)"}}, "mean_isomer_shift_mm_per_s": 1.51}, "ground_state": {"method": "r²SCAN+rVV10", "program": "dft", "energy_above_hull_meV_per_atom": 24, "magnetic_order": "none"}, "notes_on_the_results": {"notes": ["By Löwdin's projections, Sb1's valence shell holds 1.56 s and 3.98 p electrons, of which the p orbital along the axis of Vzz holds 1.34 electrons, and the two across it 1.32 each on average; Sb2's valence shell holds 1.58 s and 4.04 p electrons, of which the p orbital along the axis of Vzz holds 1.34 electrons, and the two across it 1.35 each on average. These counts move charge from anions to cations, so they compare only between sites with like neighbours, and to about 0.03 electron. In our tests an imbalance of under 0.2 electron followed the gradient poorly. In a few test crystals an s electron was worth about −19 mm/s of shift, and a p electron +1."]}, "run_times": {"this_property": ["r²SCAN+rVV10 single point with electric field gradients, 2 runs (8 atoms): 19 s (960 k-points) and 29 s (2,000 k-points) on 16 vCPUs (AMD EPYC).", "r²SCAN+rVV10 single point (8 atoms, 432 k-points): 39 s on 4 vCPUs (AMD EPYC).", "Together these used 15 vCPU-minutes."]}}